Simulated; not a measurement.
{"material": "amorphous SiO₂/largely crystalline HfO₂ with an oxide layer of 50% Ca and 50% Mg", "family": "dipole layers between amorphous silica and largely crystalline hafnia", "design": {"dopant": "Mg", "codopant": "Ca", "share": 50}, "added_cations_1e14_per_cm2": {"Ca": 3.63, "Mg": 3.63}, "method": "Learned potentials made this structure. NEP89 quenched the two films, and PET-MAD relaxed them, and then, with every mass set to 25 u, melted the middle of the stack at 5000 K, held it at 3200 K for 4.5 ps, cooled it to 1400 K in 9 ps and then to 100 K, and relaxed it. r²SCAN at 500 eV (PAW, Γ point, dipole correction) then relaxed it for up to 12 steps, towards 0.12 eV/Å. Atoms tagged 0 stayed where the potentials put them, and those tagged 2 moved as one body. The undoped stacks' and crystalline oxides' values were calculated beforehand in the DFT code, with the same PAW files. A threshold shift is the vacuum step of a blank, which is the same stack with a layer of HfO₂, less this stack's.", "check_against_measurements": "This method missed its check: for six elements, differences between mean shifts were 0.32 V off, where 0.25 was allowed and predicting no change gives 0.44. That supports a large change's direction, and not its size. The other quantities are unchecked. No measured shift was compared for Ca.", "limits": "There is no silicon channel, gate metal or fixed charge, and the layer was put at the interface by hand. The potentials have no explicit long-range electrostatics. PET-MAD's energies favour large dipoles more than r²SCAN's do, so it probably exaggerates differences between layers. The slab's free faces can set its gap. The melt's height is fixed by an assumed volume for each oxide, which the added thickness mostly repeats.", "note": "This is one small glass. Its step scatters from glass to glass by 0.6 to 1.2 V, depending on the layer, so only the mean of many is a prediction. A state's shares are as the DFT code divides it among the atoms, and another division would give other shares.", "zero_of_the_shifts": "The blank only adds HfO₂ to HfO₂, which should shift nothing, yet its vacuum step lies 0.26 ± 0.05 V from that of the stack with no layer, for an unknown cause. So the zero of these shifts is unsure by about that much, and those from the blank were mostly more negative than the measured ones.", "threshold_shift_of_all_cells_V": {"mean": -0.598, "standard_error": 0.076, "cells": 128, "mean_from_the_stack_with_no_layer": -0.333}, "r2SCAN": {"vacuum_step_hafnia_less_silica_eV": -1.962, "slab_gap_eV": 3.169, "highest_filled_state_shares": {"O": 0.94, "Si": 0.03, "Hf": 0.0, "Mg": 0.0, "Ca": 0.02}, "lowest_empty_state_shares": {"O": 0.42, "Si": 0.0, "Hf": 0.57, "Mg": 0.0, "Ca": 0.01}, "threshold_shift_V": 0.391, "largest_force_left_eV_per_angstrom": 0.072, "dopants": {"Ca": {"effective_coordination_number": 4.42, "oxygen_bond_angstrom": 2.298, "share_of_its_oxygens_on_Si": 0.61, "share_of_its_oxygens_on_Hf": 0.5}, "Mg": {"effective_coordination_number": 4.34, "oxygen_bond_angstrom": 1.998, "share_of_its_oxygens_on_Si": 0.47, "share_of_its_oxygens_on_Hf": 0.76}}, "Si_O_Si_bridges": 41, "oxygens_on_one_Si": 14, "O_O_bonds": 0}, "structure_from_the_learned_potentials": {"cell_angstrom": [10.5, 10.5, 27.0], "elements": "O Si Si O O Si Si O O Si O O O O O O Si Si O O O O O Si O O O O O Si O O Si Si Si O O O O O Si O Si O O Si O Si O O O O O O Si Si Si O Si O Si O O O O O Si Si Si O O O O O O O Hf O O Hf Hf O Hf O Hf O O Hf O O O Hf O O Hf O Hf O O Hf O O O O Hf O O O Hf Hf O O O Hf O Hf O Hf O O O Hf O Hf O Hf O O O Hf O O Hf O O Hf O Hf O O O Hf O O Mg O Ca O O Ca O O O Ca O Ca O Mg Mg Mg", "tags": "0111011010010010000011001111000001011000110100110100011000110100110110001221211212112121121222211112112222122112222121112112211212111221221121221111111111111111", "positions_angstrom": [[3.617, 1.126, 7.186], [10.137, 2.976, 10.645], [7.682, 10.489, 12.814], [7.497, 0.606, 9.516], [2.63, 7.328, 5.36], [4.191, 7.305, 14.814], [3.625, 0.948, 10.985], [6.095, 4.151, 5.597], [7.315, 5.922, 13.456], [1.507, 3.139, 5.982], [9.418, 0.23, 5.814], [1.81, 8.354, 9.7], [2.141, 4.634, 5.743], [0.182, 6.115, 5.806], [6.141, 2.817, 9.964], [10.441, 2.784, 5.65], [6.279, 2.517, 5.787], [1.749, 6.162, 6.136], [7.219, 9.412, 6.665], [8.988, 1.961, 7.736], [5.104, 0.421, 10.528], [9.722, 3.085, 12.193], [2.459, 2.173, 5.086], [8.832, 9.543, 6.766], [1.819, 4.796, 12.553], [2.767, 10.164, 11.414], [8.785, 6.488, 10.915], [3.531, 7.59, 11.319], [9.32, 8.074, 6.37], [2.61, 7.685, 8.455], [4.846, 8.746, 6.126], [6.202, 2.205, 7.386], [6.778, 5.261, 6.587], [5.787, 5.821, 12.816], [9.443, 6.507, 6.742], [9.92, 1.462, 10.087], [9.134, 0.168, 13.567], [1.699, 2.822, 7.577], [9.465, 6.393, 8.373], [7.808, 2.2, 5.335], [1.744, 4.813, 10.939], [5.634, 6.16, 11.115], [3.26, 8.761, 5.903], [3.301, 5.046, 10.538], [5.09, 1.649, 5.07], [9.194, 1.832, 6.112], [2.94, 1.587, 9.664], [2.276, 8.639, 11.235], [9.324, 9.931, 8.265], [9.353, 4.117, 9.782], [3.969, 6.852, 8.769], [2.619, 8.9, 7.381], [6.53, 4.688, 8.087], [1.206, 8.425, 12.4], [6.446, 1.302, 10.495], [3.077, 2.262, 8.213], [6.088, 8.315, 7.033], [6.265, 6.781, 6.542], [9.667, 5.73, 9.834], [1.23, 3.336, 10.52], [3.602, 1.123, 5.556], [3.792, 1.917, 12.26], [8.343, 5.433, 6.242], [1.749, 6.509, 7.743], [4.997, 7.105, 13.438], [0.733, 5.886, 10.323], [5.746, 3.326, 8.464], [8.965, 0.87, 8.918], [4.166, 6.433, 10.376], [5.972, 8.356, 8.665], [3.092, 10.142, 5.053], [4.138, 3.494, 8.314], [1.813, 1.099, 16.362], [0.128, 8.332, 19.924], [0.176, 10.083, 21.878], [9.458, 3.16, 17.707], [1.542, 10.081, 20.404], [4.459, 10.263, 17.207], [8.741, 8.254, 14.799], [6.791, 3.075, 20.422], [10.416, 8.283, 17.762], [5.38, 1.33, 19.934], [8.206, 2.997, 15.971], [3.807, 4.719, 17.265], [9.383, 4.826, 21.514], [1.273, 4.814, 16.456], [8.235, 10.079, 21.944], [10.356, 4.942, 17.851], [6.722, 10.383, 14.135], [7.902, 4.824, 20.135], [3.505, 7.963, 17.516], [6.791, 6.576, 20.422], [2.978, 10.08, 21.938], [8.237, 6.579, 21.944], [1.542, 3.08, 20.401], [6.589, 10.062, 18.433], [5.475, 8.432, 17.776], [2.839, 6.359, 14.934], [7.409, 2.916, 14.217], [6.794, 10.077, 20.418], [1.341, 9.978, 18.281], [2.296, 3.208, 14.577], [5.421, 3.075, 21.894], [5.376, 4.824, 19.936], [1.541, 6.582, 20.404], [2.657, 8.332, 20.12], [7.034, 8.65, 16.457], [7.906, 8.327, 20.13], [9.381, 8.328, 21.514], [5.716, 4.87, 17.7], [9.646, 1.381, 15.833], [5.377, 8.32, 19.935], [8.236, 3.074, 21.947], [9.383, 1.328, 21.513], [5.422, 6.573, 21.894], [2.664, 9.637, 16.649], [0.126, 4.83, 19.922], [5.707, 1.264, 17.75], [9.391, 9.965, 17.422], [6.444, 6.63, 18.313], [0.178, 3.081, 21.879], [2.728, 3.054, 16.536], [6.503, 3.12, 18.292], [4.124, 4.829, 21.516], [5.42, 10.077, 21.885], [0.973, 4.948, 14.435], [1.154, 6.582, 18.336], [2.66, 1.329, 20.118], [7.158, 1.257, 16.394], [4.124, 8.328, 21.516], [4.554, 2.294, 16.366], [5.338, 6.912, 15.949], [0.157, 1.263, 17.646], [2.655, 4.833, 20.12], [0.177, 6.579, 21.88], [8.296, 10.139, 15.55], [0.13, 1.335, 19.922], [4.126, 1.328, 21.514], [3.449, 8.786, 14.857], [1.478, 2.924, 18.231], [7.908, 1.327, 20.127], [7.608, 6.897, 15.681], [2.979, 3.08, 21.93], [2.979, 6.582, 21.935], [2.613, 6.286, 17.008], [7.764, 9.215, 11.878], [9.463, 7.857, 12.626], [7.074, 1.316, 12.002], [5.105, 4.418, 13.137], [0.181, 1.76, 13.866], [7.244, 4.848, 16.316], [1.052, 8.433, 16.135], [0.124, 6.582, 14.051], [7.134, 7.892, 10.285], [9.764, 3.945, 14.772], [5.531, 1.861, 14.035], [9.248, 6.591, 17.178], [8.418, 4.187, 13.196], [3.379, 3.662, 12.916], [1.556, 7.908, 14.262]]}, "structure_after_r2SCAN": {"cell_angstrom": [10.5, 10.5, 27.0], "elements": "O Si Si O O Si Si O O Si O O O O O O Si Si O O O O O Si O O O O O Si O O Si Si Si O O O O O Si O Si O O Si O Si O O O O O O Si Si Si O Si O Si O O O O O Si Si Si O O O O O O O Hf O O Hf Hf O Hf O Hf O O Hf O O O Hf O O Hf O Hf O O Hf O O O O Hf O O O Hf Hf O O O Hf O Hf O Hf O O O Hf O Hf O Hf O O O Hf O O Hf O O Hf O Hf O O O Hf O O Mg O Ca O O Ca O O O Ca O Ca O Mg Mg Mg", "tags": "0111011010010010000011001111000001011000110100110100011000110100110110001221211212112121121222211112112222122112222121112112211212111221221121221111111111111111", "positions_angstrom": [[3.617, 1.126, 7.186], [10.143, 2.976, 10.636], [7.674, 10.484, 12.801], [7.501, 0.614, 9.516], [2.63, 7.328, 5.36], [4.17, 7.305, 14.824], [3.622, 0.956, 10.987], [6.095, 4.151, 5.597], [7.303, 5.938, 13.475], [1.507, 3.139, 5.982], [9.418, 0.23, 5.814], [1.808, 8.359, 9.698], [2.141, 4.634, 5.743], [0.182, 6.115, 5.806], [6.139, 2.82, 9.966], [10.441, 2.784, 5.65], [6.279, 2.517, 5.787], [1.749, 6.162, 6.136], [7.219, 9.412, 6.665], [8.988, 1.961, 7.736], [5.1, 0.43, 10.534], [9.716, 3.096, 12.183], [2.459, 2.173, 5.086], [8.832, 9.543, 6.766], [1.796, 4.812, 12.558], [2.749, 10.18, 11.42], [8.79, 6.459, 10.925], [3.541, 7.62, 11.319], [9.32, 8.074, 6.37], [2.61, 7.685, 8.455], [4.846, 8.746, 6.126], [6.202, 2.205, 7.386], [6.778, 5.261, 6.587], [5.782, 5.843, 12.821], [9.443, 6.507, 6.742], [9.925, 1.458, 10.086], [9.117, 0.168, 13.569], [1.699, 2.822, 7.577], [9.465, 6.393, 8.373], [7.808, 2.2, 5.335], [1.742, 4.823, 10.942], [5.635, 6.185, 11.128], [3.26, 8.761, 5.903], [3.303, 5.07, 10.564], [5.09, 1.649, 5.07], [9.194, 1.832, 6.112], [2.936, 1.591, 9.665], [2.273, 8.653, 11.231], [9.324, 9.931, 8.265], [9.365, 4.108, 9.759], [3.969, 6.852, 8.769], [2.619, 8.9, 7.381], [6.53, 4.688, 8.087], [1.206, 8.413, 12.396], [6.444, 1.306, 10.489], [3.077, 2.262, 8.213], [6.088, 8.315, 7.033], [6.265, 6.781, 6.542], [9.669, 5.718, 9.827], [1.236, 3.341, 10.532], [3.602, 1.123, 5.556], [3.785, 1.925, 12.264], [8.343, 5.433, 6.242], [1.749, 6.509, 7.743], [4.981, 7.114, 13.452], [0.734, 5.888, 10.312], [5.746, 3.326, 8.464], [8.966, 0.871, 8.915], [4.166, 6.456, 10.38], [5.972, 8.356, 8.665], [3.092, 10.142, 5.053], [4.138, 3.494, 8.314], [1.781, 1.103, 16.352], [0.085, 8.332, 19.931], [0.134, 10.083, 21.885], [9.443, 3.171, 17.697], [1.5, 10.082, 20.41], [4.44, 10.268, 17.198], [8.733, 8.251, 14.815], [6.748, 3.075, 20.429], [10.4, 8.292, 17.762], [5.337, 1.33, 19.94], [8.178, 3.002, 15.967], [3.786, 4.718, 17.282], [9.34, 4.826, 21.521], [1.251, 4.809, 16.464], [8.192, 10.079, 21.951], [10.336, 4.948, 17.855], [6.709, 10.375, 14.117], [7.86, 4.825, 20.142], [3.463, 7.974, 17.53], [6.748, 6.576, 20.429], [2.935, 10.08, 21.945], [8.194, 6.579, 21.951], [1.499, 3.081, 20.408], [6.558, 10.061, 18.437], [5.439, 8.44, 17.78], [2.823, 6.356, 14.944], [7.394, 2.918, 14.216], [6.752, 10.077, 20.424], [1.317, 9.977, 18.286], [2.3, 3.224, 14.58], [5.378, 3.075, 21.901], [5.333, 4.824, 19.942], [1.498, 6.582, 20.41], [2.614, 8.332, 20.126], [7.004, 8.655, 16.454], [7.863, 8.327, 20.137], [9.338, 8.328, 21.52], [5.69, 4.871, 17.706], [9.621, 1.378, 15.835], [5.334, 8.321, 19.942], [8.193, 3.075, 21.954], [9.34, 1.328, 21.52], [5.379, 6.573, 21.901], [2.644, 9.647, 16.652], [0.083, 4.83, 19.929], [5.691, 1.264, 17.75], [9.366, 9.964, 17.431], [6.415, 6.632, 18.318], [0.136, 3.081, 21.886], [2.709, 3.059, 16.535], [6.477, 3.121, 18.3], [4.081, 4.829, 21.523], [5.378, 10.077, 21.892], [0.953, 4.95, 14.441], [1.131, 6.587, 18.338], [2.617, 1.329, 20.124], [7.128, 1.256, 16.386], [4.082, 8.328, 21.523], [4.529, 2.298, 16.382], [5.304, 6.915, 15.969], [0.133, 1.267, 17.635], [2.613, 4.834, 20.127], [0.134, 6.579, 21.887], [8.268, 10.138, 15.547], [0.088, 1.335, 19.929], [4.083, 1.328, 21.521], [3.433, 8.787, 14.871], [1.46, 2.918, 18.24], [7.865, 1.328, 20.134], [7.595, 6.908, 15.7], [2.936, 3.08, 21.937], [2.936, 6.582, 21.942], [2.598, 6.283, 17.016], [7.77, 9.211, 11.865], [9.458, 7.847, 12.628], [7.075, 1.315, 11.996], [5.1, 4.437, 13.138], [0.148, 1.78, 13.864], [7.22, 4.854, 16.322], [1.021, 8.456, 16.128], [0.112, 6.582, 14.06], [7.17, 7.881, 10.255], [9.742, 3.944, 14.778], [5.517, 1.858, 14.019], [9.232, 6.6, 17.19], [8.397, 4.189, 13.182], [3.372, 3.679, 12.91], [1.547, 7.902, 14.262]]}, "run_times": ["melt and quench of 2 cells with the learned potential PET-MAD, 64 runs (160 atoms): 2,110 to 10,808 s each on 4 vCPUs (AMD EPYC, Intel Xeon).", "r²SCAN relaxation, 128 runs (160 atoms): 82 to 822 s each on 16 vCPUs (AMD EPYC, Intel Xeon).", "HSE06 single point, 4 runs (160 atoms): 378 to 899 s each on 16 vCPUs (AMD EPYC, Intel Xeon)."]}